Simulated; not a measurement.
{"formula": "In3GaP4", "space_group": "P-43m", "property": "point defect", "of": {"defect": "Ga vacancy"}, "method": {"name": "HSE06 supercell at one k-point, with the atoms held where r²SCAN left them after a search in PBEsol, and corrected for its size", "program": "VASP 6.6.1, with our DFT code for the band gap and the permittivities, and pydefect 0.10.1 for the correction", "known_error": "This sort of defect wasn't checked systematically, but donors' levels deeper than 0.1 eV were 0.3 eV from measured ones on average, and anion vacancies' 0.5 eV."}, "notes": ["At a charge of −1 or above, the vacancy's holes can bond the anions around it in many ways. So further starting structures brought those anions together, or moved one towards the empty site. The most promising new structures, if any, were also relaxed in r²SCAN, and count where it finds them clearly lower. A still lower one isn't ruled out.", "The remaining notes are on the crystal's structure and ground state.", "The gap in r²SCAN is typically 20 to 30% too narrow, by our tests."], "caution": "Some of these results are doubtful; see the notes after them.", "structure": {"cell": {"a": 5.792}, "sites": [["In", "3c", 0, 0.5, 0.5], ["Ga", "1a", 0, 0, 0], ["P", "4e", 0.2388, 0.2388, 0.2388]], "relaxed_in": "r²SCAN", "starting_structure": "a calculated one from the Alexandria database"}, "values": {"host_band_gap_eV": 1.57, "stable_charges": [3, 1, -3], "transition_levels": [{"charges": "+3/+1", "above_valence_band_eV": 0.36, "below_conduction_band_eV": 1.21}, {"charges": "+1/-3", "above_valence_band_eV": 1.12, "below_conduction_band_eV": 0.45}]}, "ground_state": {"method": "r²SCAN", "program": "our DFT code", "energy_above_hull_meV_per_atom": 19, "magnetic_order": "none"}, "notes_on_the_results": {"notes": ["Charges from +3 to −3 were calculated, in a supercell of 48 atoms whose images lie 10.0 Å apart. There, at one mean-value k-point, away from Γ, VASP relaxed 36 defect structures with PBEsol, and then, with r²SCAN, the best at each charge that the defect held. A relaxation stops, often at its first step in the second functional, once it is predicted to gain under 4 meV more in the first or 8 meV in the second, and that gain is counted. One that runs out of steps may have up to 50 meV left. The size correction (after Kumagai and Oba) uses a static permittivity of 12.5.", "VASP then ran HSE06 on seven of the defect's structures and on the perfect cell, with the atoms held. Those are the states that were stable in r²SCAN or might become so, and the hybrid hasn't tested any other charge. The valence-band top is the perfect cell's highest level, moved by r²SCAN's step from its k-point to the true top, and the gap of 1.6 eV is HSE06's by our DFT code.", "As the Fermi level rises through the gap, the defect's charge goes from +3 to +1, then −3. (+3/+1) lies 0.36 eV above the valence-band top and 1.21 eV below the conduction-band bottom. It takes more than one electron at once (negative U), and there the charge +2 lies 0.28 eV higher. (+1/−3) lies 1.12 eV above the valence-band top and 0.45 eV below the conduction-band bottom. It takes more than one electron at once (negative U), and there the charge 0 lies 0.15 eV higher, −1 lies 0.39 eV higher and −2 lies 0.23 eV higher.", "Counting from the valence-band top, the study from r²SCAN's energies, in the same gap, has (+3/+1) at 0.23 eV; (+1/−3) at 1.04 eV.", "At a charge of −3, its 4 nearest P (at first 2.40 Å away) move about 0.1 Å inwards. At a charge of +1, one P atom nearby moves 2.5 Å, into the empty site, and then has 3 P at 2.27 Å. At a charge of +3, one P atom nearby moves 2.4 Å, into the empty site, and then has 3 P at 2.26 Å.", "At a charge of +1 and +3 it has in effect become P on Ga's site beside a vacancy of P. No barrier to that change was calculated, so a plain vacancy may persist, with other levels. Only the nearest neighbours are listed, so longer bonds may be left out."]}, "run_times": {"this_property": ["Our DFT code, r²SCAN single point (8 atoms, 54 k-points): 4 s on 4 vCPUs (Intel Xeon 6975P-C).", "Our DFT code, HSE06 single point with band energies (8 atoms, 5×5×5 k-mesh, bands at 2 k-points): 37 s on 16 vCPUs (AMD EPYC).", "Our DFT code, r²SCAN single point with band energies (8 atoms, 5×5×5 k-mesh, bands at 4 k-points): 7 s on 4 vCPUs (AMD EPYC).", "Our DFT code, r²SCAN DFPT Γ-point phonons, permittivity and Born charges with their ground state (8 atoms, 108 k-points, 500-point k-mesh for the density and further k-points of its own for the field's response): 28 s on 16 vCPUs (AMD EPYC).", "pydefect, finite-size charge corrections, 46 runs: 2 to 3 s each on 4 vCPUs, summing to 95 s.", "Its runs, timed or not, include those on the perfect crystal, and the semilocal search for the defect's structures."]}}